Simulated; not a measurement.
{"formula": "Ba3Sn2P4", "space_group": "P2_1/c", "property": "electric field gradients and quadrupole couplings", "method": {"name": "r²SCAN+rVV10", "program": "dft", "known_error": "In our tests on 74 crystals, 83 quadrupole couplings of various elements lay typically 10% from the measured ones, and within 25% four times in five, though small ones can be far off."}, "notes": ["The gradients are for atoms at rest. Vzz is the tensor's principal value of largest size. A coupling is the size of eQVzz/h, for the isotope's tabulated quadrupole moment Q (Stone, IAEA, INDC(NDS)-0833, 2021). A site's number counts its element's sites in the structure's order.", "Spin–orbit coupling is left out, which can move the gradients at and beside Sn. In our tests it moved some heavy elements' by next to nothing, and Bi's in Bi₂Se₃ by over half."], "caution": "The crystal's structure or ground state is in some doubt; see the notes after the results.", "structure": {"cell": {"a": 7.915, "b": 19.515, "c": 7.745, "beta": 112.54}, "sites": [["Ba", "4e", 0.2082, 0.1823, 0.0068], ["Ba", "4e", 0.2604, 0.0664, 0.5129], ["Ba", "4e", 0.2633, 0.5597, 0.5092], ["Sn", "4e", 0.2098, 0.6217, 0.0214], ["Sn", "4e", 0.3158, 0.7421, 0.8919], ["P", "4e", 0.0014, 0.553, 0.7528], ["P", "4e", 0.0425, 0.682, 0.2125], ["P", "4e", 0.4933, 0.5647, 0.243], ["P", "4e", 0.4905, 0.2028, 0.7919]], "relaxed_in": "r²SCAN+rVV10", "starting_structure": "a calculated one from the Materials Project"}, "values": {"sites": {"Ba1": {"Vzz_1e21_V_per_m2": 8.18, "asymmetry": 0.68, "Vzz_axis": "towards a neighbouring P", "isotope": "137Ba", "quadrupole_coupling_size_MHz": 46.7, "highest_NQR_line_MHz": 25.0}, "Ba2": {"Vzz_1e21_V_per_m2": -7.72, "asymmetry": 0.47, "Vzz_axis": "towards a neighbouring P", "isotope": "137Ba", "quadrupole_coupling_size_MHz": 44.0, "highest_NQR_line_MHz": 22.8}, "Ba3": {"Vzz_1e21_V_per_m2": -7.25, "asymmetry": 0.58, "Vzz_axis": "towards a neighbouring P", "isotope": "137Ba", "quadrupole_coupling_size_MHz": 41.4, "highest_NQR_line_MHz": 21.8}, "Sn1": {"Vzz_1e21_V_per_m2": 9.23, "asymmetry": 0.24}, "Sn2": {"Vzz_1e21_V_per_m2": -7.41, "asymmetry": 0.21}, "P1": {"Vzz_1e21_V_per_m2": 9.06, "asymmetry": 0.02}, "P2": {"Vzz_1e21_V_per_m2": -8.65, "asymmetry": 0.33}, "P3": {"Vzz_1e21_V_per_m2": 9.07, "asymmetry": 0.11}, "P4": {"Vzz_1e21_V_per_m2": -8.99, "asymmetry": 0.46}}}, "ground_state": {"method": "r²SCAN+rVV10", "program": "dft", "energy_above_hull_meV_per_atom": 0, "magnetic_order": "none"}, "notes_on_the_results": {"notes": ["The remaining notes are on the crystal's structure and ground state.", "At its size, the gap in r²SCAN+rVV10 is typically 20 to 40% too narrow, by our tests, and can be under half the real one."]}, "run_times": {"this_property": ["r²SCAN+rVV10 single point with electric field gradients (36 atoms, 48 k-points): 40 s on 16 vCPUs (AMD EPYC)."]}}